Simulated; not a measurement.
{"title": "Pd dissolved in TiSi₂", "series": ["Guests in TiSi₂, between the sites", "Guests in TiSi₂, on the Si site", "Guests in TiSi₂, on the Ti site", "Pd in silicides, between the sites", "Pd in silicides, on a metal's site", "Pd in silicides, on a non-metal's site"], "method": "Plane-wave PAW DFT in our DFT code, in a neutral periodic cell of the ideal crystal, of fixed size, at 0 K, with no zero-point energy or spin–orbit coupling. The learned potential PET-OMat-S 1.0 proposed starting structures, and gives none of the values. r²SCAN relaxed them with quicker settings: a 2×2×2 k-mesh, a smearing of 0.2 eV, coarser grids, larger cores for a host's late metals, and plane waves that fade out around 390 eV. r²SCAN's energies are single points at those structures, on a 6×6×5 mesh (interpolated from a coarser one) with that cutoff at 390 eV and a search for lower electronic and magnetic states, and are extrapolated from a smearing of 0.1 eV to none. PBEsol, RPBE and optB86b-vdW gave single points on the coarse mesh, with spin only where r²SCAN has moments and with those structures stretched to each one's own lattice, and take r²SCAN's correction for the mesh.", "definitions": "A solution energy is that of putting one guest atom in the crystal, and is positive where that costs energy. The guest comes from face-centred cubic Pd. A removed host atom goes to a reservoir at either of two limits. Each is where the host meets that pure element (hexagonal close-packed Ti; diamond-cubic Si) or, if that comes first, where the other element's vacancies cost nothing. Each method has its own limits, which are named as in r²SCAN. These are outer bounds, which ignore antisites, the host's other compounds and any that the guest would form. A relaxation volume is by how much the defect would swell the crystal at a fixed shape (which the bulk modulus also assumes), from the cell's pressure. The strain energy is roughly what that swelling would take off the solution energy, and hasn't been taken off. A route's highest saddle includes the making of any vacancy, and so is its activation energy in equilibrium, along its easiest direction. Routes and sites that aren't listed aren't compared, and may be lower.", "known_errors": "These solution energies haven't been checked against measurements. Interstitials' barriers in compounds haven't been checked against measurements. In compounds, activation energies were on average 51% off the measured ones, and 9 of 10 were too high. That misses our mark for the values. In tests, a final mesh 1.6 times as dense moved 9 solution energies by 0.03 eV on average (0.9% of their size, and 0.06 eV at most). Cells of twice the size moved 15 solution energies by 0.05 eV on average (1.4% of their size, and 0.19 eV at most). VASP in our DFT code's place moved 9 solution energies by 0.01 eV on average (0.3% of their size, and 0.03 eV at most).", "doubts": ["Some of these results are doubtful; see the notes after them."], "host": {"name": "TiSi₂", "structure": "the C54 phase", "space_group": "Fddd (70)", "r²SCAN lattice constants, Å": [4.779, 8.227, 8.523], "r²SCAN bulk modulus, GPa": 151, "supercell": "96 sites, at least 11.85 Å from their images", "formation energy, eV per atom": {"r²SCAN": -0.53, "PBEsol": -0.67, "RPBE": -0.52, "optB86b-vdW": -0.55}, "r²SCAN mean Bader charges, e": {"Ti": 1.25, "Si": -0.62}, "r²SCAN chemical potentials, in eV from the pure elements'": {"Ti-rich": {"Ti": 0.0, "Si": -0.79}, "Si-rich": {"Ti": -1.59, "Si": 0.0}}}, "sites": {"on the Ti site": {"solution energy, eV": {"against pure Ti": {"r²SCAN": 1.7, "PBEsol": 1.5, "RPBE": 1.49, "optB86b-vdW": 1.54}, "Ti-rich": {"r²SCAN": 1.7, "PBEsol": 1.5, "RPBE": 1.49, "optB86b-vdW": 1.54}, "Si-rich": {"r²SCAN": 0.11, "PBEsol": -0.51, "RPBE": -0.06, "optB86b-vdW": -0.11}}, "agreement": "r²SCAN, PBEsol, RPBE and optB86b-vdW put its value against pure Ti from 1.49 to 1.70 eV, a spread of 12% of r²SCAN's value.", "in r²SCAN": {"guest's nearest atoms' distances, Å": {"Si": [2.57, 2.57, 2.57, 2.57, 2.85, 2.85, 2.85, 2.85, 2.91, 2.92], "Ti": [3.21, 3.21, 3.21, 3.21]}, "guest's Bader charge, e": -0.63, "guest's Bader volume, Å³": 17.4, "guest's moment, μB": 0.0, "relaxation volume, Å³": -0.6, "those distances in the perfect crystal, Å": {"Si": [2.55, 2.55, 2.55, 2.55, 2.74, 2.74, 2.74, 2.74, 2.78, 2.78], "Ti": [3.19, 3.19, 3.19, 3.19]}, "guest's distance from the site, Å": 0.0, "largest move of a host atom, Å": 0.14, "strain energy of the fixed cell, eV": 0.0, "atoms around the guest (x y z from it, Å)": "Si -1.21 -0.78 -2.13; Si 1.21 0.78 -2.13; Si 1.21 -0.78 2.13; Si -1.21 0.78 2.13; Si 2.47 -1.41 -0.03; Si -2.47 1.41 -0.03; Si -2.48 -1.41 0.04; Si 2.48 1.41 0.04; Si 0.00 -2.91 0.00; Si 0.00 2.92 0.00; Ti 1.18 -2.08 -2.13; Ti -1.18 2.08 -2.13; Ti -1.18 -2.08 2.14; Ti 1.18 2.08 2.14"}}, "on the Si site": {"solution energy, eV": {"against pure Si": {"r²SCAN": 1.15, "PBEsol": 1.3, "RPBE": 1.03, "optB86b-vdW": 1.08}, "Ti-rich": {"r²SCAN": 0.36, "PBEsol": 0.29, "RPBE": 0.25, "optB86b-vdW": 0.26}, "Si-rich": {"r²SCAN": 1.15, "PBEsol": 1.3, "RPBE": 1.03, "optB86b-vdW": 1.08}}, "agreement": "r²SCAN, PBEsol, RPBE and optB86b-vdW put its value against pure Si from 1.03 to 1.30 eV, a spread of 23% of r²SCAN's value.", "in r²SCAN": {"guest's nearest atoms' distances, Å": {"Si": [2.53, 2.53, 2.58, 2.75, 2.75, 3.12, 3.12, 3.23, 3.23], "Ti": [2.65, 2.65, 2.74, 2.74, 2.85]}, "guest's Bader charge, e": -0.9, "guest's Bader volume, Å³": 17.2, "guest's moment, μB": 0.0, "relaxation volume, Å³": 5.9, "those distances in the perfect crystal, Å": {"Si": [2.52, 2.52, 2.67, 2.79, 2.79, 3.19, 3.19, 3.19, 3.19], "Ti": [2.55, 2.55, 2.74, 2.74, 2.78]}, "guest's distance from the site, Å": 0.06, "largest move of a host atom, Å": 0.09, "strain energy of the fixed cell, eV": 0.01, "atoms around the guest (x y z from it, Å)": "Si 1.18 0.56 -2.16; Si -1.18 0.56 2.16; Si 0.00 2.58 0.00; Ti -1.22 -0.80 -2.21; Ti 1.22 -0.80 2.21; Ti 2.41 1.29 0.00; Ti -2.41 1.29 0.00; Si 2.33 -1.46 -0.01; Si -2.33 -1.46 0.01; Ti 0.00 -2.85 0.00; Si -1.17 1.96 -2.13; Si 1.17 1.96 2.13; Si 1.19 -2.12 -2.14; Si -1.19 -2.12 2.14"}}, "added, as an interstitial": {"solution energy, eV": {"r²SCAN": 1.98, "PBEsol": 2.17, "RPBE": 1.98, "optB86b-vdW": 1.99}, "agreement": "r²SCAN, PBEsol, RPBE and optB86b-vdW put it from 1.98 to 2.17 eV, a spread of 10% of r²SCAN's value.", "in r²SCAN": {"form": "The guest lies off the sites, 1.57 Å from the nearest. Empty or shared sites: Si (1.6 Å from the guest), Si (1.6 Å from the guest). An atom of Si lies off the sites, 2.21 Å from the guest. An atom of Si lies off the sites, 2.21 Å from the guest.", "guest's nearest atoms' distances, Å": {"Si": [2.21, 2.21, 2.27, 2.27], "Ti": [2.64, 2.64, 2.8, 2.8]}, "guest's Bader charge, e": -2.1, "guest's Bader volume, Å³": 19.9, "guest's moment, μB": 0.0, "relaxation volume, Å³": 26.1, "atoms around the guest (x y z from it, Å)": "Si -1.83 -0.46 1.15; Si 1.84 0.45 1.15; Si -0.15 1.61 -1.59; Si 0.14 -1.61 -1.59; Ti -1.27 2.19 0.74; Ti 1.27 -2.19 0.73; Ti 2.42 -0.01 -1.41; Ti -2.42 0.01 -1.41; Ti 0.00 0.00 2.91", "strain energy of the fixed cell, eV": 0.24}}}, "compared": {"Ti-rich": {"lowest of these sites": {"r²SCAN": "Si site", "PBEsol": "Si site", "RPBE": "Si site", "optB86b-vdW": "Si site"}, "each route's highest saddle over the guest on its lowest site, eV": {"as an interstitial": {"r²SCAN": 2.59, "PBEsol": 2.83, "RPBE": 2.61, "optB86b-vdW": 2.64}, "by Si vacancies": {"r²SCAN": 2.02, "PBEsol": 2.29, "RPBE": 1.93, "optB86b-vdW": 2.06}}, "lowest of these routes": {"r²SCAN": "by Si vacancies", "PBEsol": "by Si vacancies", "RPBE": "by Si vacancies", "optB86b-vdW": "by Si vacancies"}}, "Si-rich": {"lowest of these sites": {"r²SCAN": "Ti site", "PBEsol": "Ti site", "RPBE": "Ti site", "optB86b-vdW": "Ti site"}, "each route's highest saddle over the guest on its lowest site, eV": {"as an interstitial": {"r²SCAN": 2.84, "PBEsol": 3.63, "RPBE": 2.92, "optB86b-vdW": 3.01}, "by Si vacancies": {"r²SCAN": 3.85, "PBEsol": 5.11, "RPBE": 3.79, "optB86b-vdW": 4.08}}, "lowest of these routes": {"r²SCAN": "as an interstitial", "PBEsol": "as an interstitial", "RPBE": "as an interstitial", "optB86b-vdW": "as an interstitial"}}}, "notes_on_the_results": {"doubts": ["The route by Si vacancies has doubts, which its own record lists."]}, "run_times": ["r²SCAN relaxation of the perfect supercell, in our DFT code (96 atoms): 31 s on 16 vCPUs (AMD EPYC).", "r²SCAN single points at the full cutoff, on the fine mesh with a search for lower electronic states, and on the coarse mesh, in our DFT code, 6 runs (96 to 97 atoms): 373 to 855 s each on 16 vCPUs (AMD EPYC, AMD EPYC 9755, Intel Xeon).", "single points in PBEsol, RPBE, optB86b-vdW, in our DFT code, 4 runs (96 to 97 atoms): 50 to 238 s each on 8 vCPUs (AMD EPYC, Intel Xeon).", "relaxations of a reference crystal or molecule in each functional, in our DFT code, 8 runs (1 to 8 atoms): 5 to 85 s each on 8 vCPUs (AMD EPYC, Intel Xeon).", "a search for single sites' forms with the learned potential PET-OMat-S 1.0, which only proposes structures, 2 runs (96 atoms): 32 to 42 s each on 4 vCPUs (Intel Xeon).", "r²SCAN relaxations of one site, in our DFT code, 2 runs (96 atoms): 57 to 180 s each on 8 vCPUs (Intel Xeon).", "a search for forms and paths with the learned potential PET-OMat-S 1.0, which only proposes structures (97 atoms): 564 s on 8 vCPUs (Intel Xeon).", "a stretch of the search for the lowest path, which is many r²SCAN relaxations and elastic bands, in our DFT code, 2 runs (97 atoms): 2 to 2,856 s each on 16 vCPUs (Intel Xeon)."]}